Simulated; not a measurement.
{"formula": "CaGe2O5", "space_group": "Pbam", "property": "infrared spectrum", "method": {"name": "r²SCAN, from the harmonic vibrations at Γ and the Born charges", "program": "dft", "known_error": "In our tests of r²SCAN on 200 measured infrared and Raman lines of 41 crystals, half of the frequencies were within 1.6% and nine in ten within 7%, soft ones worst, but no intensity was compared with a measurement."}, "notes": ["By symmetry, the optical modes are 13Ag + 13B1g + 11B2g + 11B3g, seen in Raman spectra alone; 8B1u + 14B2u + 14B3u, seen in infrared spectra alone; and 9Au, seen in neither.", "The lines are at their harmonic, transverse frequencies. Stability away from Γ wasn't calculated. Only some are described one by one, mostly the strongest. Intensities are areas, averaged over directions and for a mole of the formula as it's written. A relative one has the largest as 100, and is null where symmetry forbids the line. Brackets give the direction of the field that is absorbed. Only the main shares of the kinetic energy are given. A line with no motion named may still stretch bonds.", "The remaining notes are on the crystal's structure and ground state.", "The measured crystal that matches it was made under high pressure, and may be only metastable at normal pressure.", "The gap in r²SCAN is typically 20 to 30% too narrow, by our tests."], "caution": "Some of these results are doubtful; see the notes after them.", "values": {"infrared_active_lines": 36, "strongest_line_cm-1": 487, "its_intensity_km_per_mol": 921, "total_intensity_km_per_mol": 5676, "highest_polar_longitudinal_frequency_cm-1": 789, "lines": [{"frequency_cm-1": 122, "symmetry": "B2u (∥ b)", "relative_intensity": 0, "raman_active": false, "kinetic_energy": "Ge 51%, O 33%, Ca 15%"}, {"frequency_cm-1": 278, "symmetry": "B1u (∥ c)", "relative_intensity": 36, "raman_active": false, "kinetic_energy": "Ca 54%, O 25%, Ge 21%"}, {"frequency_cm-1": 332, "symmetry": "B2u (∥ b)", "relative_intensity": 50, "raman_active": false, "kinetic_energy": "O 86%"}, {"frequency_cm-1": 374, "symmetry": "B3u (∥ a)", "relative_intensity": 73, "raman_active": false, "kinetic_energy": "O 72%, Ge 27%"}, {"frequency_cm-1": 413, "symmetry": "B1u (∥ c)", "relative_intensity": 32, "raman_active": false, "kinetic_energy": "O 91%"}, {"frequency_cm-1": 467, "symmetry": "B2u (∥ b)", "relative_intensity": 99, "raman_active": false, "kinetic_energy": "O 82%"}, {"frequency_cm-1": 487, "symmetry": "B1u (∥ c)", "relative_intensity": 100, "raman_active": false, "kinetic_energy": "O 84%, Ge 16%", "motion": "stretches Ge–O"}, {"frequency_cm-1": 608, "symmetry": "B3u (∥ a)", "relative_intensity": 40, "raman_active": false, "kinetic_energy": "O 92%", "motion": "stretches Ge–O"}, {"frequency_cm-1": 653, "symmetry": "B2u (∥ b)", "relative_intensity": 39, "raman_active": false, "kinetic_energy": "O 90%", "motion": "stretches Ge–O"}, {"frequency_cm-1": 793, "symmetry": "B1g", "relative_intensity": null, "raman_active": true, "kinetic_energy": "O 93%", "motion": "stretches Ge–O"}], "all_absorbing_lines_cm-1": [122, 131, 170, 193, 197, 226, 228, 247, 256, 263, 278, 286, 305, 332, 336, 374, 380, 413, 420, 447, 467, 487, 494, 526, 528, 533, 548, 581, 582, 605, 608, 653, 669, 691, 755, 764], "their_relative_intensities": [0, 0, 0, 1, 0, 7, 1, 0, 3, 9, 36, 9, 1, 50, 0, 73, 1, 32, 4, 6, 99, 100, 2, 30, 15, 11, 20, 1, 2, 1, 40, 39, 8, 9, 4, 1]}, "structure": {"cell": {"a": 7.315, "b": 8.293, "c": 5.722}, "sites": [["Ca", "4g", 0.1352, 0.3337, 0], ["Ge", "4e", 0, 0, 0.2466], ["Ge", "4h", 0.1086, 0.6458, 0.5], ["O", "4f", 0, 0.5, 0.2918], ["O", "4g", 0.1573, 0.0552, 0], ["O", "4h", 0.1567, 0.072, 0.5], ["O", "8i", 0.1057, 0.7926, 0.2602]], "relaxed_in": "r²SCAN", "starting_structure": "a measured one from the Crystallography Open Database"}, "ground_state": {"method": "r²SCAN", "program": "dft", "energy_above_hull_meV_per_atom": 0, "magnetic_order": "none"}, "notes_on_the_results": {"notes": ["The second strongest line, at 467 cm⁻¹, is 99% as strong as the strongest, so a small error could make them change places.", "The Born charges, as means over directions and each element's atoms, are 2.44 for Ca, 3.86 for Ge and −2.03 for O."]}, "run_times": {"this_property": ["r²SCAN DFPT Γ-point phonons, permittivity and Born charges with their ground state (32 atoms, 24 k-points, 96-point k-mesh for the field's response in a reduced basis): 5.9 min on 16 vCPUs (AMD EPYC)."]}}